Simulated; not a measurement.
{"formula": "Hf3Mn2Ga4", "space_group": "C2/m", "property": "Bader charges", "method": {"name": "r²SCAN, with Bader's analysis of the density", "program": "our DFT code", "known_error": "In our tests on over 100 crystals, our DFT code's and VASP's mean charges of an element differed by 0.01 e in the median, and by about 0.3 e at most, in perchlorates, where our DFT code's match a calculation with all the electrons."}, "notes": ["Sites are numbered by element in the order of the structure's list, and are given only where an element's atoms differ by 0.05 e or more.", "A Bader charge is not an oxidation state: in a salt it's usually smaller, and in an alloy it also counts how the atoms share the space.", "Our own script averages the atoms' charges, and gives any maximum of the density on a bond between two like atoms of a non-metal or metalloid to those atoms.", "Electrons between the atoms, as in an electride, count as an atom's unless the density has a maximum there.", "The values leave out spin–orbit coupling.", "The remaining notes are on the crystal's structure and ground state.", "r²SCAN can give a metal moments that are too large, or that the real one lacks, and can choose the wrong order."], "caution": "The crystal's structure or ground state is in some doubt; see the notes after the results.", "values": {"mean_charges_e": {"Hf": 1.27, "Mn": -0.15, "Ga": -0.87}, "charges_of_unlike_sites_e": {"Ga1": -0.91, "Ga2": -0.84}, "mean_basin_volumes_Å3": {"Hf": 15.5, "Mn": 15.1, "Ga": 19.0}}, "structure": {"cell": {"a": 9.872, "b": 4.35, "c": 8.131, "beta": 119.14}, "sites": [["Hf", "2a", 0, 0, 0], ["Hf", "4i", 0.3388, 0, 0.3271], ["Mn", "4i", 0.3812, 0, 0.7158], ["Ga", "4i", 0.0735, 0, 0.4016], ["Ga", "4i", 0.2965, 0, 0.958]], "relaxed_in": "r²SCAN", "starting_structure": "a calculated one from the Alexandria database"}, "ground_state": {"method": "r²SCAN", "program": "our DFT code", "energy_above_hull_meV_per_atom": 48, "magnetic_order": "antiferromagnetic"}, "notes_on_the_results": {"notes": ["The remaining notes are on the crystal's structure and ground state.", "In its magnetic order, a distortion shifts atoms by up to 0.01 Å, which is averaged out in the structure that is given."]}, "run_times": {"this_property": ["Our DFT code, r²SCAN single point with Bader charges (18 atoms, 300 k-points, spin-polarised): 85 s on 16 vCPUs (AMD EPYC)."]}}